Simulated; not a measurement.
{"formula": "C8H14O6", "space_group": "P2_1", "property": "orbital make-up of the electronic states", "method": {"name": "r²SCAN+rVV10, with Löwdin's projections of the states", "program": "our DFT code", "known_error": "In our tests on 61 crystals, our DFT code and VASP agreed within 0.05 eV on a centre and 1 point on a share nine times in ten, but another choice of orbitals often changes a share by 10 to 60% of itself, and typically moves a centre by 0.1 eV, or by 0.3 for an early metal's d and 0.7 for a metal's p."}, "notes": ["Our DFT code projects the states on free atoms' orbitals, made orthogonal by Löwdin's method, and our own script averages over energy, so counts and shares are approximate.", "A shell's centre is the mean energy of the middle 80% of its filled states, over all its element's atoms, and its marks are the means around their 10% and 90% points. Its count includes its share of the bonds, so a formally empty shell has one too.", "What a shell has below the lowest energy that is counted, as in the 2s bands of N, O and F, is left out, so its count can be short.", "Energies are from the valence-band top, and states are counted down to −12 eV. A shell may have gaps between its marks, so its centre is a mean and needn't be a level. Weight in a distant band can pull a mark far out, and the centre too.", "The shares of the highest filled and the lowest empty state are means over any states that are degenerate with them. Those within 0.3 eV can differ, since a flatter band nearby can outweigh that state.", "The rest of the states lies in shells that aren't named, such as most elements' outer s, or in no orbital, as between the atoms.", "The remaining notes are on the crystal's structure and ground state.", "In a crystal of molecules, the gap in r²SCAN+rVV10 was typically 35 to 45% narrower than by G₀W₀ in our tests."], "values": {"filled_shells": {"C 2p": {"electrons_per_atom": 2.6, "centre_eV": -5.26, "lower_mark_eV": -9.2, "upper_mark_eV": -1.7}, "H 1s": {"electrons_per_atom": 0.7, "centre_eV": -5.18, "lower_mark_eV": -9.9, "upper_mark_eV": -1.5}, "O 2p": {"electrons_per_atom": 4.6, "centre_eV": -3.56, "lower_mark_eV": -8.4, "upper_mark_eV": -0.6}}, "shares_within_0.3_eV_of_the_valence_band_top_percent": {"O 2p": 72, "C 2p": 19, "H 1s": 4, "the rest": 4}, "shares_within_0.3_eV_of_the_conduction_band_bottom_percent": {"C 2p": 33, "H 1s": 27, "O 2p": 7, "the rest": 33}, "shares_of_the_highest_filled_state_percent": {"O 2p": 73, "C 2p": 18, "H 1s": 5, "the rest": 3}, "shares_of_the_lowest_empty_state_percent": {"H 1s": 32, "C 2p": 27, "O 2p": 6, "the rest": 35}}, "structure": {"cell": {"a": 4.77, "b": 6.694, "c": 13.548, "beta": 94.65}, "sites": [["C", "2a", 0.0388, 0, 0.293], ["C", "2a", 0.0618, 0.6841, 0.765], ["C", "2a", 0.0818, 0.0536, 0.4016], ["C", "2a", 0.0932, 0.6378, 0.8744], ["C", "2a", 0.1817, 0.3836, 0.3568], ["C", "2a", 0.1843, 0.2817, 0.8244], ["C", "2a", 0.2846, 0.4565, 0.8921], ["C", "2a", 0.3963, 0.5464, 0.3701], ["H", "2a", 0.0222, 0.9271, 0.6172], ["H", "2a", 0.0968, 0.5766, 0.167], ["H", "2a", 0.114, 0.1008, 0.101], ["H", "2a", 0.046, 0.8493, 0.9684], ["H", "2a", 0.1189, 0.5989, 0.5705], ["H", "2a", 0.1715, 0.9298, 0.4461], ["H", "2a", 0.2429, 0.9548, 0.2681], ["H", "2a", 0.267, 0.7312, 0.7409], ["H", "2a", 0.3421, 0.1627, 0.8284], ["H", "2a", 0.3198, 0.6794, 0.3308], ["H", "2a", 0.443, 0.5821, 0.4481], ["H", "2a", 0.4108, 1.0001, 0.6612], ["H", "2a", 0.4744, 0.3535, 0.0179], ["H", "2a", 0.497, 0.4962, 0.8737], ["O", "2a", 0.0718, 0.7148, 0.1458], ["O", "2a", 0.1392, 0.341, 0.2533], ["O", "2a", 0.1615, 0.3443, 0.7227], ["O", "2a", 0.1983, 0.8072, 0.9283], ["O", "2a", 0.2804, 0.2138, 0.4106], ["O", "2a", 0.2866, 0.4011, 0.9926]], "relaxed_in": "r²SCAN+rVV10", "starting_structure": "a measured one from the Crystallography Open Database"}, "ground_state": {"method": "r²SCAN+rVV10", "program": "our DFT code", "energy_above_hull_meV_per_atom": 216, "magnetic_order": "none"}, "notes_on_the_results": {"notes": ["The remaining notes are on the crystal's structure and ground state.", "Its volume ends 6% smaller than in the measured structure from which it began. The calculation leaves out thermal and zero-point expansion."]}, "run_times": {"this_property": ["Our DFT code, r²SCAN+rVV10 single point with density of states (56 atoms, 72 k-points, 432-point k-mesh for the density of states): 1.8 min on 16 vCPUs (AMD EPYC)."]}}